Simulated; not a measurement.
{"formula": "Gd3Sn7", "space_group": "Cmmm", "property": "surface energy and work function", "of": {"face": "(1 1 0)", "terminations": ["Sn, with Sn at 0.42 Å and Gd at 0.81 Å beneath it as cut", "Sn, with Gd at 0.39 Å, Sn at 0.83 Å, Sn at 1.34 Å, Gd at 1.75 Å, Sn at 2.16 Å and Sn at 2.68 Å beneath it as cut"]}, "method": {"name": "r²SCAN on a slab", "program": "dft", "known_error": "In our r²SCAN tests on four faces of Fe and Ni, work functions were 0.25 to 1.0 eV too low, and Fe's mean surface energy matched measurement; other magnets' are untested."}, "notes": ["The slab was started in the crystal's magnetic order, and no other was tried at the face.", "The surface stress is rough: in our test on one face of a metal, it went from 0.8 to 1.9 N/m with the mesh and the thickness.", "The moments are sizes, for each element's outermost atoms, however deep those lie. Each is within a sphere whose radius is about 0.4 of its atom's shortest bond, so a change in that bond at the face changes the value by that alone.", "The cut breaks 16.5 Gd–Sn (3.13 to 3.40 Å) and 14.8 Sn–Sn (2.96 to 3.41 Å) bonds per nm², for the two new faces together.", "The slab's two sides differ, so its energy and stress are their means, and any pair of numbers is in the order of the terminations.", "The slab is bare and stoichiometric. A learned potential (PET-OMat, with Tb for Gd) chose its cut and starting positions, from which r²SCAN relaxed it, with its middle held. A reconstruction may have been missed, and no other thickness was tried.", "The values leave out spin–orbit coupling.", "The remaining notes are on the crystal's structure and ground state.", "r²SCAN can choose the wrong magnetic order in a metal."], "values": {"mean_surface_energy_J_per_m2": 0.83, "work_function_eV": [3.96, 3.99], "mean_tensile_surface_stress_averaged_over_directions_N_per_m": 1.0, "outer_atoms_move_out_from_slab_middle_A": [{"Sn": 0.13}, {"Sn": -0.14}], "moment_within_spheres_of_topmost_atoms_μB": [{"Gd": 7.18}, {"Gd": 7.19}], "their_moment_within_spheres_in_the_crystal_μB": [{"Gd": 7.17}, {"Gd": 7.17}]}, "structure": {"cell": {"a": 4.4, "b": 26.92, "c": 4.454}, "sites": [["Gd", "2a", 0, 0, 0], ["Gd", "4j", 0, 0.3128, 0.5], ["Sn", "2c", 0.5, 0, 0.5], ["Sn", "4i", 0, 0.2133, 0], ["Sn", "4i", 0, 0.4039, 0], ["Sn", "4j", 0, 0.0948, 0.5]], "relaxed_in": "r²SCAN", "starting_structure": "a measured one from the Crystallography Open Database", "slab": {"atoms": 40, "thickness_A": 17.4, "surface_cell": {"a": 4.45, "b": 13.64, "gamma": 90.0}}}, "ground_state": {"method": "r²SCAN", "program": "dft", "energy_above_hull_meV_per_atom": 7, "magnetic_order": "antiferromagnetic"}, "notes_on_the_results": {"notes": ["Another cut of this face gives 0.81 J/m², as the mean of its two sides.", "Another cut of this face gives 0.82 J/m²."]}, "run_times": {"this_property": ["The learned potential PET-OMat, first guess at the structure, which DFT may not use (20 atoms): 10 s on 4 vCPUs (AMD EPYC).", "The learned potential PET-OMat, screening and relaxations of candidate slabs, 3 runs (at most 96 atoms): from 44 s (1 face) to 3.4 min (12 faces) on 16 vCPUs (AMD EPYC), summing to 5.4 min.", "r²SCAN relaxation in a fixed cell, 4 runs (spin-polarised, cell with vacuum): from 64 s (20 atoms, 45 k-points, 5 steps) to 6.5 min (60 atoms, 15 k-points, 6 steps) on 16 vCPUs (AMD EPYC), summing to 17 min.", "r²SCAN relaxation in a fixed cell (80 atoms, 15 k-points, spin-polarised, cell with vacuum, 6 steps): 7.4 min on 32 vCPUs (AMD EPYC).", "r²SCAN single point, 8 runs (spin-polarised): from 55 s (20 atoms, 91 k-points, cell with vacuum) to 9.2 min (60 atoms, 28 k-points, cell with vacuum) on 16 vCPUs, summing to 31 min.", "r²SCAN single point (80 atoms, 28 k-points, spin-polarised, cell with vacuum): 8.2 min on 32 vCPUs (Intel Xeon).", "Together these used 22 vCPU-hours.", "These runs were for 5 cuts of its faces together."]}}